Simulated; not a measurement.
{"formula": "Hf2TiRu", "space_group": "P4/mmm", "property": "optical response and colour of a metal", "method": {"name": "r²SCAN", "program": "dft", "known_error": "In our tests on 21 metals, its reflectance near 633 nm missed the measured one by 4 percentage points in the median, but by 19 to 28 in copper, TiN and AuAl₂, and in an earlier test by 38 in VN."}, "notes": ["The spectrum is that of independent particles, without local fields or spin–orbit coupling. The free electrons' damping isn't calculated, but taken as 0.1 eV. The transitions between bands are smeared by 0.1 eV, and their lifetimes, which would smooth peaks and dips, are left out.", "A reflectance is a flat surface's at normal incidence, and the colour is that of its mirror reflection in daylight. They and ε are means over polarisations. The film is free-standing and has that mean ε, and the sunlight is AM1.5G. The sphere is far smaller than the wavelength, and a value for a range is a mean over photon energy. The dip is the lowest clear local minimum from 390 to 750 nm, and its place is only rough.", "These are the figures of the magnetic order that is given, and can change much with that order. The plasma energy and colour can be far off if the moments are false.", "The lowest plasmon is taken as the first energy at which ε₁ rises through zero with an ε₂ under 2, or under 5 if that zero is sharp. The strongest peak of energy loss can lie far higher. Over 8 eV ε₁ often grazes zero, so the plasmon can be many eV wide, and another zero could have counted. Its energy hasn't been tested against measurement.", "The remaining notes are on the crystal's structure and ground state.", "r²SCAN can give a metal moments that are too large, or that the real one lacks, and can choose the wrong order."], "structure": {"cell": {"a": 3.257, "c": 6.954}, "sites": [["Hf", "2g", 0, 0, 0.2695], ["Ti", "1c", 0.5, 0.5, 0], ["Ru", "1d", 0.5, 0.5, 0.5]], "relaxed_in": "r²SCAN", "starting_structure": "a calculated one from the Alexandria database"}, "values": {"unscreened_plasma_energy_of_free_electrons_eV": 3.61, "least_unscreened_plasma_energy_over_polarisations_eV": 2.98, "polarisation_of_plasmon_and_onset": "across c", "lowest_plasmon_eV": 15.13, "interband_onset_eV": null, "reflectance_percent": {"450 nm": 42, "550 nm": 48, "633 nm": 54, "650 nm": 54}, "permittivity_at_633_nm": {"ε1": 0.67, "ε2": 21}, "dip_in_reflectance": {"wavelength_nm": 440, "reflectance_percent": 42}, "interband_ε2": {"0.5 eV": 34, "0.75 eV": 29, "1 eV": 42, "1.25 eV": 31, "1.5 eV": 21, "2 eV": 20, "3 eV": 15, "5 eV": 12}, "colour_CIELAB": {"L*": 75, "a*": 2, "b*": 6, "C*": 7}, "sunlight_absorbed_by_an_opaque_piece_percent": 46, "daylight_through_a_10_nm_film_percent": 27, "width_of_hyperbolic_range_eV": 0.0, "absorption_of_a_small_sphere_in_water_um2_per_um3": {"400 to 700 nm": 14, "700 to 1350 nm": 5.1}, "mean_interband_ε2_from_800_to_2500_nm": 32}, "ground_state": {"method": "r²SCAN", "program": "dft", "energy_above_hull_meV_per_atom": 57, "magnetic_order": "antiferromagnetic"}, "notes_on_the_results": {"notes": ["The free electrons' plasma energy is 3.61 eV (3.9 across c and 3.0 along c). The plasmon is given for light polarised across c, where the crystal conducts best. That polarisation's ε₁ first rises through zero at 0.74 eV, but with an ε₂ of 33 that is too damped to count as a plasmon. The lowest zero that is sharp, or has little loss, is the plasmon at 15.13 eV.", "Up to 8 eV, the mean ε₂ of the transitions between bands has local peaks of 43 at 1.0 eV and 17 at 3.3 eV. For light polarised across c, the ε₂ of the transitions between bands is already over 1 at 0.3 eV, the lowest energy that is looked at, so no onset is given. A clear window, in which it stays under 1 just above the plasmon, is looked for only where the plasmon lies under 5 eV.", "At 633 nm, by axis, ε is −1.6 + 20i across c and 5.2 + 23i along c. Depending on the polarisation, it reflects 55% across c and 53% along c, a contrast of 2 points.", "The absorption of a small sphere of it in water has no strong, clear peak between 0.5 and 5 eV, but rises to 46 μm² per μm³ by 5 eV. The sphere's plasmon needs ε₁ near −3.5 and a small ε₂.", "From 3.35 eV to 4.00 eV, ε₁ is negative for one polarisation and positive for another, and that is the widest of several such stretches. But to count as hyperbolic it has to be larger in size than ε₂ in both, and no such range is 0.05 eV wide. Within that stretch it comes nearest at 3.64 eV, where ε is 4.0 + 15i across c and −3.0 + 15i along c."]}, "run_times": {"this_property": ["r²SCAN single point with independent-particle optics (8 atoms, 800 k-points, 400-point k-mesh for the optics, 166 bands, k·p interpolation between the k-points, spin-polarised): 64 s on 16 vCPUs (AMD EPYC)."]}}